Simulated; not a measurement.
{"formula": "BeS", "space_group": "F-43m", "property": "the gap in a hybrid whose share of exact exchange follows the crystal's screening", "method": {"name": "a dielectric-dependent hybrid, starting from the crystal as relaxed in r²SCAN", "program": "dft", "run_in": "DD-r²SCANH", "in_general": "DD-r²SCANH is r²SCAN with a share 1/ε∞ of exact exchange at every range. Elements beyond Ni bring spin–orbit coupling, except beside some lanthanides. Zero-point motion, narrowing wide gaps by up to 1 eV, is omitted. Allowing for both, over 39 solids (Riemelmoser et al., 2026, Nat. Commun. 17, 8323) its mean error was 0.1 eV for gaps under 4.5 eV and 0.4 above. HSE06 rivals it only below 2 eV. The DFT code gives the permittivity and the levels, and our own scripts find the band edges among them.", "caveats": ["This hybrid has no fitted number, but its authors chose r²SCAN as its base by agreement with measured band gaps, and this crystal may have been among those compared."]}, "notes": ["The DFT code calculated the crystal as relaxed in r²SCAN, with no atom moved, in the dielectric-dependent hybrid DD-r²SCANH, which here is r²SCAN with 20.2% exact exchange at every range.", "That share is the inverse of the electronic permittivity, which by perturbation theory in r²SCAN is 4.94."], "structure": {"cell": {"a": 4.869}, "sites": [["Be", "4a", 0, 0, 0], ["S", "4c", 0.25, 0.25, 0.25]], "relaxed_in": "r²SCAN", "starting_structure": "a measured one from the Crystallography Open Database"}, "values": {"band_gap_by_DD-r²SCANH_in_eV": 4.78, "excess_of_the_least_direct_gap_over_the_band_gap_by_DD-r²SCANH_in_eV": 2.79, "electronic_permittivity_by_r²SCAN": 4.94}, "notes_on_the_results": {"notes": ["Band gap in DD-r²SCANH, without spin–orbit coupling: 4.78 eV, indirect, from Γ to X. The least direct gap is 7.57 eV, at a point near k = (0.09, 0.03, 0). Here k is in the reciprocal axes of the conventional cell."]}, "run_times": {"this_calculation": ["r²SCAN DFPT permittivity and Born charges with their ground state (2 atoms, 7×7×7 k-mesh, 8×8×8 k-mesh for the field's response in a reduced basis): 6 s on 4 vCPUs (AMD EPYC).", "r²SCAN-based global hybrid single point with band energies (2 atoms, 6×6×6 k-mesh, bands at 2 k-points): 3 s on 16 vCPUs (Intel Xeon).", "Together these used 72 vCPU-seconds."]}}